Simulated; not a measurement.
{"formula": "NbV3O10", "space_group": "P-4m2", "property": "Raman spectrum", "method": {"name": "harmonic modes at Γ, from force constants by displacements in r²SCAN+rVV10, and Born charges and Raman tensors by perturbation theory in r²SCAN, with Placzek's formula for a powder's areas at 532 nm and 300 K, off resonance", "program": "The DFT code, with our own scripts for the modes, their symmetries and their areas", "known_error": "In our tests on 40 insulators, half of 110 measured Raman lines were met within 1.4%, and nine in ten within 7%; none of those crystals had an imaginary mode at Γ."}, "notes": ["Strongest means of largest area. Widths aren't calculated, and a narrow line may stand taller.", "A mode whose frequency is imaginary or zero has no Raman strength.", "Only a few kinds of bond are examined in naming a mode's motion, so it may also stretch others.", "A negative frequency is an imaginary one.", "The remaining notes are on the crystal's structure and ground state.", "The gap in r²SCAN+rVV10 is typically 20 to 30% too narrow, by our tests."], "caution": "Some of these results are doubtful; see the notes after them.", "structure": {"cell": {"a": 6.606, "c": 4.111}, "sites": [["Nb", "1a", 0, 0, 0], ["V", "1b", 0.5, 0.5, 0], ["V", "2g", 0, 0.5, 0.1527], ["O", "2g", 0, 0.5, 0.7663], ["O", "4j", 0.2278, 0, 0.7417], ["O", "4k", 0.2836, 0.5, 0.2299]], "relaxed_in": "r²SCAN+rVV10", "starting_structure": "a calculated one from the Materials Project"}, "values": {"lines_allowed_by_symmetry": 26, "strongest_line_cm-1": null, "strongest_line_percent_of_area": null, "strongest_line_efficiency_1e-9_per_cm_per_sr": null, "total_efficiency_1e-9_per_cm_per_sr": null, "lines": [{"frequency_cm-1": -48, "symmetry": "E", "area_percent_of_strongest": null, "kinetic_energy_and_motion": "V 68%, O 23%"}, {"frequency_cm-1": 92, "symmetry": "B2", "area_percent_of_strongest": null, "kinetic_energy_and_motion": "Nb 37%, O 36%, V 27%"}, {"frequency_cm-1": 129, "symmetry": "E", "area_percent_of_strongest": null, "kinetic_energy_and_motion": "O 77%, V 23%"}, {"frequency_cm-1": 173, "symmetry": "E", "area_percent_of_strongest": null, "kinetic_energy_and_motion": "O 71%, Nb 27%"}, {"frequency_cm-1": 176, "symmetry": "E", "area_percent_of_strongest": null, "kinetic_energy_and_motion": "O 62%, V 24%"}, {"frequency_cm-1": 185, "symmetry": "A1", "area_percent_of_strongest": null, "kinetic_energy_and_motion": "V 67%, O 33%"}, {"frequency_cm-1": 231, "symmetry": "B2", "area_percent_of_strongest": null, "kinetic_energy_and_motion": "V 60%, O 23%, Nb 17%"}, {"frequency_cm-1": 253, "symmetry": "B1", "area_percent_of_strongest": null, "kinetic_energy_and_motion": "O 100%"}, {"frequency_cm-1": 263, "symmetry": "E", "area_percent_of_strongest": null, "kinetic_energy_and_motion": "O 89%"}, {"frequency_cm-1": 325, "symmetry": "E", "area_percent_of_strongest": null, "kinetic_energy_and_motion": "O 76%, V 23%"}, {"frequency_cm-1": 359, "symmetry": "E", "area_percent_of_strongest": null, "kinetic_energy_and_motion": "O 73%, V 27%"}, {"frequency_cm-1": 361, "symmetry": "B2", "area_percent_of_strongest": null, "kinetic_energy_and_motion": "O 98%; stretches V–O"}, {"frequency_cm-1": 393, "symmetry": "E", "area_percent_of_strongest": null, "kinetic_energy_and_motion": "O 98%"}, {"frequency_cm-1": 416, "symmetry": "B1", "area_percent_of_strongest": null, "kinetic_energy_and_motion": "O 100%"}, {"frequency_cm-1": 448, "symmetry": "A1", "area_percent_of_strongest": null, "kinetic_energy_and_motion": "O 99%"}, {"frequency_cm-1": 476, "symmetry": "E", "area_percent_of_strongest": null, "kinetic_energy_and_motion": "O 69%, V 29%; stretches V–O"}, {"frequency_cm-1": 522, "symmetry": "B2", "area_percent_of_strongest": null, "kinetic_energy_and_motion": "O 77%"}, {"frequency_cm-1": 522, "symmetry": "A1", "area_percent_of_strongest": null, "kinetic_energy_and_motion": "O 91%"}, {"frequency_cm-1": 606, "symmetry": "B2", "area_percent_of_strongest": null, "kinetic_energy_and_motion": "O 64%, V 26%; stretches V–O"}, {"frequency_cm-1": 665, "symmetry": "E", "area_percent_of_strongest": null, "kinetic_energy_and_motion": "O 70%, Nb 23%"}, {"frequency_cm-1": 725, "symmetry": "E", "area_percent_of_strongest": null, "kinetic_energy_and_motion": "O 53%, V 47%; stretches V–O"}, {"frequency_cm-1": 884, "symmetry": "A1", "area_percent_of_strongest": null, "kinetic_energy_and_motion": "O 100%; stretches V–O"}, {"frequency_cm-1": 912, "symmetry": "B2", "area_percent_of_strongest": null, "kinetic_energy_and_motion": "O 84%; stretches V–O"}, {"frequency_cm-1": 932, "symmetry": "A1", "area_percent_of_strongest": null, "kinetic_energy_and_motion": "O 98%; stretches V–O"}, {"frequency_cm-1": 980, "symmetry": "A1", "area_percent_of_strongest": null, "kinetic_energy_and_motion": "O 79%, V 21%; stretches V–O"}, {"frequency_cm-1": 983, "symmetry": "B2", "area_percent_of_strongest": null, "kinetic_energy_and_motion": "O 79%, V 21%; stretches V–O"}], "optical_modes_by_where_symmetry_allows_them": {"Raman": "6A1 + 2B1", "Raman and infrared": "7B2 + 11E", "neither Raman nor infrared": "2A2"}, "mean_electronic_permittivity": 5.28}, "ground_state": {"method": "r²SCAN+rVV10", "program": "dft", "energy_above_hull_meV_per_atom": 98, "magnetic_order": "none"}, "notes_on_the_results": {"notes": ["By the unsettled areas, the line of largest area above 50 cm⁻¹, at 361 cm⁻¹ and of symmetry B2, has an efficiency of 1958 × 10⁻⁹ per cm and steradian, and 30% of the area of all the transverse lines above 50 cm⁻¹. Together, they have 6561 × 10⁻⁹ per cm and steradian.", "No strongest line or area counts as a value, since the structure is unstable as calculated.", "In the vibration at 361 cm⁻¹, with the largest move of an atom taken as 0.1 Å, the first-order changes of length include −0.09 to +0.09 Å for V–O (1.59 to 1.90 Å long, and changing most at 1.90) and −0.03 to +0.03 Å for Nb–O (1.84 Å long).", "For the three strongest lines by the unsettled areas, the sites with at least 15% of the kinetic energy are: O3 (59%) and O2 (39%) in the B2 line at 361 cm⁻¹; O2 (35%), O3 (29%) and V1 (26%) in the B2 line at 606 cm⁻¹; O1 (76%) and V2 (21%) in the A1 line at 980 cm⁻¹. An element's sites are numbered in the structure's order.", "With a least direct gap of only 1.51 eV in r²SCAN+rVV10, the Raman strengths are rough, and in our test a gap of 1.2 eV gave ZnO the wrong strongest line. They grow fast as a gap narrows, so any error in the gap shows in them, and a laser of 2.33 eV that is near the real gap, or above it, gives other strengths, by resonance.", "An imaginary frequency means that in r²SCAN+rVV10 the crystal would distort along that vibration. Moving the atoms along the vibration at 50i cm⁻¹ would lower the space group to P-4.", "Polar modes are given at their transverse frequencies, with only the Raman area that is scattered within about 15 cm⁻¹ of those. Their longitudinal and oblique waves scatter at other frequencies, up to 1041 cm⁻¹, and are left out of the lines, the total and the shares.", "An imaginary mode, A2 at 50i cm⁻¹, isn't Raman-active, and so isn't among the lines.", "Its harmonic spectrum, by frozen waves, has a mode of 157i cm⁻¹ at M, so the crystal may distort at 0 K, and all of this is for the undistorted structure."]}, "run_times": {"this_property": ["r²SCAN+rVV10 finite-difference Γ-point phonons with their ground state (14 atoms, 80 k-points): 55 s on 16 vCPUs (AMD EPYC).", "r²SCAN DFPT permittivity and Born charges with their ground state (14 atoms, 80 k-points, further k-points of its own for the field's response): 22 s on 16 vCPUs (AMD EPYC).", "r²SCAN DFPT Raman tensors and χ⁽²⁾ with their ground state (14 atoms, 96 k-points, further k-points of its own for the field's response): 76 s on 16 vCPUs (AMD EPYC).", "Together these used 41 vCPU-minutes."]}}